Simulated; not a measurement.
{"material": "amorphous SiO₂/largely crystalline HfO₂ with an oxide layer of 50% Mg and 50% Tm, at 3.6×10¹⁴ cations/cm²", "family": "thinner and thicker dipole layers between amorphous silica and largely crystalline hafnia", "design": {"dopant": "Mg", "codopant": "Tm", "share": 50, "cations": 4}, "added_cations_1e14_per_cm2": {"Mg": 1.81, "Tm": 1.81}, "method": "Learned potentials made this structure. NEP89 quenched the two films, and PET-MAD relaxed them, and then, with every mass set to 25 u, melted the middle of the stack at 5000 K, held it at 3200 K for 4.5 ps, cooled it to 1400 K in 9 ps and then to 100 K, and relaxed it. r²SCAN in our DFT code at 500 eV (PAW, Γ point, dipole correction) then relaxed it for up to 12 steps, towards 0.12 eV/Å. Atoms tagged 0 stayed where the potentials put them, and those tagged 2 moved as one body. The undoped stacks' and crystalline oxides' values were calculated beforehand in our DFT code, with the same PAW files. A threshold shift is the vacuum step of a blank, which is the same stack with a layer of HfO₂, less this stack's. The learned potential is poor for open 4f shells, so it melted Lu in place of Tm, and only the DFT relaxation tells the two apart. There Tm is trivalent, with its 4f electrons held in the core, so their levels are left out of the gap. The blank's layer has as many cations as this one. What HSE06 adds to the blank is taken from a blank with eight. No cell was tested for whether bonds still join the silica to the hafnia.", "check_against_measurements": "At this dose the method failed its check. With La, Al and Y, mean shifts from the blank were 0.165 V off, where predicting no shift gives 0.166, though the three came out in the measured order. From the stack with no layer, which wasn't the check's zero, they were 0.05 V off. The measured values were interpolated or scaled from other doses, and the other elements and quantities are unchecked at this one. Measured with Mg alone, in other stacks: −0.2 V (Ritzenthaler et al., ICICDT 2015) and −0.5 V (Sato et al., VLSI Symposium 2008), both at unknown doses. No measured shift was compared for Tm.", "limits": "There is no silicon channel, gate metal or fixed charge, and the layer was put at the interface by hand. The potentials have no explicit long-range electrostatics. PET-MAD's energies favour large dipoles more than r²SCAN's do, so it probably exaggerates differences between layers. The slab's free faces can set its gap. The melt's height is fixed by an assumed volume for each oxide, which the added thickness mostly repeats.", "note": "This is one small glass. Its step scatters from glass to glass by 0.6 to 1.2 V, depending on the layer, so only the mean of many is a prediction. A state's shares are as our DFT code divides it among the atoms, and another division would give other shares.", "caution": "Some of these results are doubtful; see the notes after them.", "zero_of_the_shifts": "The blank only adds HfO₂ to HfO₂, which should shift nothing, yet its vacuum step lies 0.21 ± 0.05 V from that of the stack with no layer, for an unknown cause. So the zero of these shifts is unsure by about that much, and those from the blank were mostly more negative than the measured ones.", "threshold_shift_of_all_cells_V": {"mean": -0.26, "standard_error": 0.084, "cells": 127, "mean_from_the_stack_with_no_layer": -0.047}, "r2SCAN": {"vacuum_step_hafnia_less_silica_eV": -0.115, "slab_gap_eV": 3.849, "highest_filled_state_shares": {"Si": 0.0, "O": 0.95, "Hf": 0.04, "Tm": 0.0, "Mg": 0.0}, "lowest_empty_state_shares": {"Si": 0.01, "O": 0.39, "Hf": 0.59, "Tm": 0.0, "Mg": 0.0}, "threshold_shift_V": -0.384, "largest_force_left_eV_per_angstrom": 0.12, "dopants": {"Mg": {"effective_coordination_number": 4.25, "oxygen_bond_angstrom": 2.012, "share_of_its_oxygens_on_Si": 0.67, "share_of_its_oxygens_on_Hf": 0.78}, "Tm": {"effective_coordination_number": 5.33, "oxygen_bond_angstrom": 2.198, "share_of_its_oxygens_on_Si": 0.33, "share_of_its_oxygens_on_Hf": 0.78}}, "Si_O_Si_bridges": 38, "oxygens_on_one_Si": 20, "O_O_bonds": 0}, "structure_from_the_learned_potentials": {"cell_angstrom": [10.5, 10.5, 29.0], "elements": "Si O O Si Si Si Si O O Si Si O Si O O O O O O Si O O Si O O O O Si O Si O Si O O O O O O Si O O O Si O Si O Si Si O Si O Si Si O O Si O O O O O O O Si O Si O O O O O O O O O O Hf O O O O O O Hf Hf O Hf Hf Hf Hf O Hf O O Hf Hf Hf O O O O O O Hf Hf O O O O O O O Hf O O Hf O O O O O Hf O Hf O O O O O O O Hf O Hf O Hf Hf O O O Hf O Hf Hf O Tm Mg O Mg O O O Tm", "tags": "111001111100101010001101100110101000101010111000011100101001101101110101111211211211111112111211211121221121112122111221211122121221121121112211111111111", "positions_angstrom": [[0.638, 7.807, 15.722], [4.75, 5.287, 10.56], [1.143, 1.786, 11.414], [3.596, 3.694, 6.825], [5.059, 10.08, 8.645], [5.964, 9.202, 13.392], [0.887, 5.939, 10.722], [8.004, 0.512, 11.528], [1.112, 1.122, 16.918], [1.251, 0.437, 12.397], [6.963, 6.134, 8.413], [6.933, 4.547, 8.703], [9.237, 10.05, 11.174], [4.485, 0.013, 5.435], [3.989, 7.796, 11.481], [4.47, 0.942, 7.949], [6.07, 2.001, 13.571], [0.477, 1.61, 8.092], [4.698, 9.013, 7.498], [1.615, 8.083, 7.284], [5.063, 8.632, 14.593], [8.181, 3.429, 10.983], [4.222, 6.594, 6.778], [0.815, 4.406, 11.55], [5.778, 2.848, 10.18], [10.227, 4.294, 7.434], [6.672, 10.283, 8.812], [3.865, 9.411, 11.472], [3.17, 5.623, 12.677], [5.058, 1.201, 6.432], [10.075, 5.2, 13.837], [3.952, 9.093, 6.034], [10.029, 0.076, 9.885], [4.401, 7.62, 5.498], [2.312, 8.982, 6.075], [0.42, 6.954, 7.212], [2.38, 6.159, 10.176], [8.428, 6.353, 7.71], [4.459, 3.785, 9.947], [5.656, 6.439, 7.521], [10.354, 10.115, 12.349], [4.059, 3.789, 8.373], [3.099, 3.647, 15.386], [3.289, 3.175, 10.912], [7.271, 3.268, 9.644], [4.502, 2.638, 5.981], [7.608, 0.792, 7.913], [0.862, 3.185, 7.909], [8.03, 2.126, 8.784], [7.645, 7.47, 11.252], [1.483, 0.916, 13.911], [1.678, 3.17, 10.825], [9.959, 5.845, 7.951], [2.048, 3.235, 6.809], [0.653, 6.835, 12.001], [10.395, 0.1, 8.346], [6.962, 6.962, 9.842], [1.39, 3.783, 9.336], [3.802, 5.15, 6.177], [4.269, 9.847, 9.983], [7.017, 10.176, 14.208], [8.996, 0.065, 7.484], [10.137, 5.476, 18.578], [3.612, 6.246, 11.261], [0.916, 9.347, 8.085], [10.195, 0.654, 17.669], [4.93, 10.082, 12.487], [2.407, 9.983, 11.795], [6.688, 1.162, 6.597], [10.244, 5.941, 9.576], [2.917, 7.122, 7.693], [8.307, 6.312, 12.138], [3.573, 7.857, 20.1], [1.044, 7.957, 19.423], [9.833, 9.871, 18.547], [6.704, 0.295, 23.565], [7.917, 2.714, 17.616], [6.36, 6.074, 14.646], [8.634, 6.072, 21.925], [1.371, 3.519, 18.965], [3.778, 10.388, 19.354], [9.898, 4.031, 21.184], [1.517, 0.768, 19.359], [0.243, 2.005, 15.041], [5.66, 0.984, 15.419], [6.141, 6.187, 20.618], [2.445, 8.852, 18.461], [5.015, 6.906, 19.033], [0.206, 2.426, 20.329], [5.232, 5.872, 22.434], [8.878, 7.407, 19.648], [5.558, 2.357, 20.668], [9.327, 0.736, 16.253], [3.544, 9.463, 22.393], [5.813, 10.324, 18.63], [10.332, 6.022, 20.575], [7.571, 7.65, 21.219], [3.966, 2.539, 19.408], [6.666, 8.174, 12.359], [2.602, 3.428, 16.919], [6.616, 4.873, 23.409], [1.493, 7.773, 14.337], [0.336, 7.573, 21.689], [5.464, 9.914, 22.374], [1.416, 5.914, 13.685], [6.293, 6.655, 17.445], [7.378, 2.738, 21.475], [8.612, 5.604, 16.253], [1.63, 3.721, 14.657], [7.604, 4.327, 18.606], [1.956, 2.535, 21.31], [3.846, 5.326, 18.83], [2.708, 0.607, 21.137], [6.03, 7.942, 22.545], [4.125, 2.493, 14.971], [7.761, 2.128, 12.634], [3.893, 5.054, 15.263], [6.35, 0.327, 20.758], [4.59, 4.159, 21.412], [9.885, 3.321, 16.459], [3.478, 6.603, 22.937], [2.951, 4.248, 20.193], [6.647, 2.631, 16.044], [8.151, 6.114, 18.028], [8.513, 9.329, 21.836], [9.857, 0.863, 21.28], [6.349, 8.583, 19.49], [8.869, 2.459, 23.514], [9.566, 1.904, 18.601], [1.805, 5.698, 20.902], [4.424, 1.349, 21.961], [0.706, 4.537, 17.213], [9.512, 8.046, 15.442], [8.146, 0.988, 22.395], [7.731, 4.146, 13.538], [10.201, 9.271, 20.501], [8.27, 4.114, 22.61], [1.335, 8.794, 16.786], [3.996, 7.998, 17.543], [6.548, 1.775, 18.79], [2.428, 7.73, 21.692], [1.423, 9.662, 21.441], [2.847, 1.654, 18.004], [8.325, 6.022, 14.336], [9.396, 2.027, 13.678], [4.818, 6.974, 15.779], [9.277, 4.625, 12.104], [6.728, 10.283, 16.827], [8.307, 9.661, 15.682], [0.992, 6.194, 16.115], [4.33, 0.718, 17.015], [8.753, 8.559, 10.831], [5.807, 3.992, 14.444]]}, "structure_after_r2SCAN": {"cell_angstrom": [10.5, 10.5, 29.0], "elements": "Si O O Si Si Si Si O O Si Si O Si O O O O O O Si O O Si O O O O Si O Si O Si O O O O O O Si O O O Si O Si O Si Si O Si O Si Si O O Si O O O O O O O Si O Si O O O O O O O O O O Hf O O O O O O Hf Hf O Hf Hf Hf Hf O Hf O O Hf Hf Hf O O O O O O Hf Hf O O O O O O O Hf O O Hf O O O O O Hf O Hf O O O O O O O Hf O Hf O Hf Hf O O O Hf O Hf Hf O Tm Mg O Mg O O O Tm", "tags": "111001111100101010001101100110101000101010111000011100101001101101110101111211211211111112111211211121221121112122111221211122121221121121112211111111111", "positions_angstrom": [[0.463, 7.803, 15.702], [4.69, 5.293, 10.562], [1.108, 1.792, 11.433], [3.596, 3.694, 6.825], [5.059, 10.08, 8.645], [5.92, 9.232, 13.38], [0.835, 5.94, 10.736], [7.95, 0.525, 11.513], [0.865, 1.078, 16.922], [1.196, 0.447, 12.423], [6.963, 6.134, 8.413], [6.933, 4.547, 8.703], [9.191, 10.068, 11.169], [4.485, 0.013, 5.435], [3.948, 7.804, 11.476], [4.47, 0.942, 7.949], [5.882, 2.002, 13.544], [0.477, 1.61, 8.092], [4.698, 9.013, 7.498], [1.615, 8.083, 7.284], [5.01, 8.719, 14.613], [8.132, 3.406, 10.997], [4.222, 6.594, 6.778], [0.763, 4.401, 11.545], [5.753, 2.853, 10.18], [10.227, 4.294, 7.434], [6.672, 10.283, 8.812], [3.812, 9.419, 11.455], [3.095, 5.64, 12.683], [5.058, 1.201, 6.432], [9.945, 5.238, 13.843], [3.952, 9.093, 6.034], [10.001, 0.074, 9.879], [4.401, 7.62, 5.498], [2.312, 8.982, 6.075], [0.42, 6.954, 7.212], [2.323, 6.179, 10.185], [8.428, 6.353, 7.71], [4.428, 3.788, 9.951], [5.656, 6.439, 7.521], [10.305, 10.121, 12.342], [4.059, 3.789, 8.373], [2.882, 3.633, 15.377], [3.26, 3.162, 10.908], [7.253, 3.262, 9.642], [4.502, 2.638, 5.981], [7.608, 0.792, 7.913], [0.862, 3.185, 7.909], [8.03, 2.126, 8.784], [7.602, 7.475, 11.249], [1.37, 0.923, 13.948], [1.644, 3.168, 10.833], [9.959, 5.845, 7.951], [2.048, 3.235, 6.809], [0.579, 6.824, 12.017], [10.395, 0.1, 8.346], [6.928, 6.982, 9.828], [1.39, 3.783, 9.336], [3.802, 5.15, 6.177], [4.227, 9.842, 9.962], [6.94, 10.24, 14.183], [8.996, 0.065, 7.484], [9.849, 5.448, 18.603], [3.554, 6.255, 11.27], [0.916, 9.347, 8.085], [9.944, 0.638, 17.667], [4.896, 10.084, 12.448], [2.365, 10.0, 11.82], [6.688, 1.162, 6.597], [10.215, 5.938, 9.572], [2.917, 7.122, 7.693], [8.227, 6.277, 12.102], [3.277, 7.819, 20.098], [0.745, 7.938, 19.435], [9.547, 9.861, 18.543], [6.394, 0.282, 23.567], [7.633, 2.622, 17.611], [6.181, 6.072, 14.643], [8.324, 6.059, 21.926], [1.096, 3.495, 18.956], [3.468, 10.359, 19.324], [9.588, 4.018, 21.185], [1.223, 0.785, 19.374], [0.072, 2.008, 15.046], [5.43, 0.958, 15.4], [5.827, 6.166, 20.616], [2.177, 8.806, 18.48], [4.725, 6.876, 19.022], [-0.093, 2.415, 20.335], [4.921, 5.859, 22.436], [8.561, 7.389, 19.647], [5.241, 2.359, 20.684], [9.078, 0.758, 16.257], [3.234, 9.45, 22.394], [5.519, 10.321, 18.624], [10.022, 6.007, 20.592], [7.26, 7.637, 21.22], [3.658, 2.509, 19.426], [6.64, 8.165, 12.398], [2.328, 3.384, 16.883], [6.306, 4.86, 23.41], [1.433, 7.744, 14.386], [0.026, 7.56, 21.69], [5.154, 9.901, 22.376], [1.309, 5.893, 13.702], [6.018, 6.618, 17.442], [7.068, 2.725, 21.477], [8.444, 5.691, 16.242], [1.463, 3.715, 14.569], [7.359, 4.282, 18.515], [1.646, 2.522, 21.311], [3.54, 5.302, 18.844], [2.398, 0.594, 21.139], [5.719, 7.929, 22.546], [3.932, 2.496, 14.971], [7.605, 2.113, 12.642], [3.676, 5.045, 15.275], [6.039, 0.314, 20.759], [4.28, 4.146, 21.413], [9.694, 3.333, 16.419], [3.167, 6.59, 22.938], [2.633, 4.23, 20.206], [6.42, 2.606, 16.022], [7.892, 6.093, 18.01], [8.202, 9.316, 21.838], [9.546, 0.85, 21.282], [6.022, 8.574, 19.492], [8.558, 2.446, 23.516], [9.314, 1.89, 18.591], [1.494, 5.685, 20.904], [4.114, 1.336, 21.963], [0.444, 4.558, 17.238], [9.361, 8.068, 15.337], [7.836, 0.975, 22.397], [7.576, 4.132, 13.536], [9.894, 9.264, 20.51], [7.96, 4.102, 22.611], [1.078, 8.802, 16.802], [3.73, 7.976, 17.523], [6.251, 1.775, 18.804], [2.117, 7.718, 21.694], [1.112, 9.649, 21.442], [2.577, 1.633, 17.996], [8.156, 6.018, 14.302], [9.256, 2.026, 13.662], [4.61, 7.004, 15.737], [9.2, 4.582, 12.136], [6.514, 10.301, 16.837], [8.121, 9.653, 15.688], [0.785, 6.204, 16.143], [4.105, 0.716, 17.013], [8.71, 8.568, 10.849], [5.615, 3.979, 14.435]]}, "notes_on_the_results": {"known_limit": "Where our DFT code holds a lanthanide's 4f shell in the core, it uses pslibrary's PAW files with an added f projector. That projector was set by agreement with VASP, so a repeat in VASP isn't wholly independent. "}, "run_times": ["melt and quench of 2 cells with the learned potential PET-MAD, 64 runs (153 atoms): 1,889 to 3,567 s each on 4 vCPUs (AMD EPYC, Intel Xeon).", "r²SCAN relaxation in our DFT code, 128 runs (153 atoms): 100 to 646 s each on 16 vCPUs (AMD EPYC, Intel Xeon).", "HSE06 single point in our DFT code, 4 runs (153 atoms): 414 to 759 s each on 16 vCPUs (AMD EPYC)."]}